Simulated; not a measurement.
{"formula": "Sr3Ag2Br8", "space_group": "C2/m", "property": "refractive index and optical absorption", "method": {"name": "r²SCAN+rVV10 by independent particles, moved to HSE06's gap, without excitons, local fields, phonons or spin–orbit coupling", "program": "dft", "known_error": "In our tests on 54 crystals with direct gaps over 1.2 eV, it missed the refractive index measured below the gap by 3% on average, while Abbe numbers were about a quarter too high, and absorption near the edge was often only half the measured."}, "notes": ["The onsets rest on HSE06's gap, which is too narrow in such halides, and leave out excitons, which lower a real edge and so take back part of that error. In our tests on five, that gap lay from 1.5 eV under the measured edge of absorption to 0.3 above it.", "The remaining notes are on the crystal's structure and ground state.", "r²SCAN+rVV10 puts Cu's and Ag's filled d levels too high, so such a compound's gap is typically 1 to 2 eV too narrow, and can close."], "structure": {"cell": {"a": 13.042, "b": 9.186, "c": 7.836, "beta": 112.85}, "sites": [["Ag", "4i", 0.3796, 0, 0.9031], ["Sr", "2a", 0, 0, 0], ["Sr", "4h", 0, 0.2563, 0.5], ["Br", "4i", 0.1275, 0, 0.7444], ["Br", "4i", 0.3752, 0, 0.2424], ["Br", "8j", 0.1325, 0.2414, 0.2554]], "relaxed_in": "r²SCAN+rVV10", "starting_structure": "a calculated one from the Alexandria database"}, "values": {"refractive_index_at_long_wavelengths": 1.81, "electronic_permittivity": 3.28, "refractive_index_at_589_nm": 1.85, "refractive_index_at_589_nm_by_polarisation": {"perpendicular to the bc plane": 1.83, "along c": 1.86, "along b": 1.87}, "birefringence_at_long_wavelengths": 0.038, "birefringence_at_589_nm": 0.041, "abbe_number": 29, "onset_of_direct_absorption_at_1_per_μm_eV": 4.38, "onset_above_band_gap_eV": 0.3, "onset_of_direct_absorption_at_10_per_μm_eV": 4.79, "direct_absorption_at_589_nm_per_μm": 0, "efficiency_of_an_ideal_solar_cell_0.5_μm_thick_by_direct_absorption_percent": 0.0}, "ground_state": {"method": "r²SCAN+rVV10", "program": "dft", "energy_above_hull_meV_per_atom": 65, "magnetic_order": "none"}, "notes_on_the_results": {"notes": ["Every transition is moved up by 0.87 eV, which makes the least direct gap 4.09 eV, as in HSE06. That is also its band gap.", "The transition across r²SCAN+rVV10's least direct gap, at Γ, is weak: its Kane energy 2|p|²/m is 0.06 eV, as a mean over polarisations. The first transition at that point whose mean Kane energy is 1 eV or more lies 0.29 eV higher.", "Some polarisation reaches 1 per μm at 4.35 eV, and at 4.45 eV all of them do, a spread of 0.10 eV. The first polarisation lies at 35° from c and the last at 8° from a, 71° apart.", "Up to 11 eV, the mean ε₂, smoothed by 0.1 eV, has peaks of 1.5 at 5.1 eV, 4.8 at 7.6 eV and 4.4 at 9.3 eV."]}, "run_times": {"this_property": ["HSE06 single point with band energies (13 atoms, 12 k-points, bands at 3 k-points): 13 s on 16 vCPUs (Intel Xeon).", "r²SCAN+rVV10 single point with independent-particle optics (13 atoms, 36 k-points, 152 bands, k·p interpolation between the k-points): 95 s on 4 vCPUs (Intel Xeon).", "r²SCAN+rVV10 single point with independent-particle optics (13 atoms, 36 k-points, 1 k-point for the optics, 46 empty bands): 37 s on 4 vCPUs (Intel Xeon).", "Together these used 12 vCPU-minutes."]}}